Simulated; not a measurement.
{"formula": "Ag6AuSn", "space_group": "Pmm2", "property": "optical response and colour of a metal", "method": {"name": "r²SCAN", "program": "dft", "known_error": "In our tests on 21 metals, its reflectance near 633 nm missed the measured one by 4 percentage points in the median, but by 19 to 28 in copper, TiN and AuAl₂, and in an earlier test by 38 in VN."}, "notes": ["The spectrum is that of independent particles, without local fields or spin–orbit coupling. The free electrons' damping isn't calculated, but taken as 0.1 eV. The transitions between bands are smeared by 0.1 eV, and their lifetimes, which would smooth peaks and dips, are left out.", "A reflectance is a flat surface's at normal incidence, and the colour is that of its mirror reflection in daylight. They and ε are means over polarisations. The film is free-standing and has that mean ε, and the sunlight is AM1.5G. The sphere is far smaller than the wavelength, and a value for a range is a mean over photon energy.", "r²SCAN puts the filled d bands of Ag too high, so any transitions from them begin too low, in a true metal by some tenths of an eV.", "The lowest plasmon is taken as the first energy at which ε₁ rises through zero with an ε₂ under 2, or under 5 if that zero is sharp."], "values": {"unscreened_plasma_energy_of_free_electrons_eV": 6.35, "least_unscreened_plasma_energy_over_polarisations_eV": 5.36, "polarisation_of_plasmon_and_onset": "along a", "lowest_plasmon_eV": null, "interband_onset_eV": null, "reflectance_percent": {"450 nm": 68, "550 nm": 77, "633 nm": 79, "650 nm": 80}, "permittivity_at_633_nm": {"ε1": -19, "ε2": 12}, "interband_ε2": {"0.5 eV": 81, "0.75 eV": 75, "1 eV": 45, "1.25 eV": 36, "1.5 eV": 26, "2 eV": 11, "3 eV": 5.0, "5 eV": 4.0}, "plasmonic_quality_−ε1/ε2_at_633_nm": 1.6, "colour_CIELAB": {"L*": 90, "a*": -1, "b*": 7, "C*": 7}, "sunlight_absorbed_by_an_opaque_piece_percent": 22, "daylight_through_a_10_nm_film_percent": 32, "width_of_hyperbolic_range_eV": 0.0, "absorption_of_a_small_sphere_in_water_um2_per_um3": {"400 to 700 nm": 22, "700 to 1350 nm": 2.4}, "mean_interband_ε2_from_800_to_2500_nm": 51}, "structure": {"cell": {"a": 4.822, "b": 5.873, "c": 5.091}, "sites": [["Ag", "1a", 0, 0, 0], ["Ag", "1d", 0.5, 0.5, 0.3345], ["Ag", "2g", 0, 0.2542, 0.5038], ["Ag", "2h", 0.5, 0.254, 0.8364], ["Au", "1b", 0, 0.5, -0.0012], ["Sn", "1c", 0.5, 0, 0.3397]], "relaxed_in": "r²SCAN", "starting_structure": "a calculated one from the Open Quantum Materials Database"}, "ground_state": {"method": "r²SCAN", "program": "dft", "energy_above_hull_meV_per_atom": 20, "magnetic_order": "none"}, "notes_on_the_results": {"notes": ["The free electrons' plasma energy is 6.35 eV (7.2 along a, 5.4 along b and 6.4 along c). The plasmon is given for light polarised along a, where the crystal conducts best. That polarisation's ε₁ first rises through zero at 7.09 eV, but with an ε₂ of 2.5 that is too damped to count as a plasmon. With such a loss a zero counts only if its width is under a fifth of its energy, and this one's width is more than that energy. That polarisation has no plasmon up to 22 eV.", "For light polarised along a, the ε₂ of the transitions between bands is already over 1 at 0.3 eV, the lowest energy that is looked at, so no onset is given.", "At 633 nm, depending on the polarisation, it reflects 76% along a, 82% along b and 80% along c, a contrast of 6 points.", "The absorption of a small sphere of it in water has no strong, clear peak between 0.5 and 5 eV, but rises to 106 μm² per μm³ by 5 eV. The sphere's plasmon needs ε₁ near −3.5 and a small ε₂.", "From 6.99 eV to 7.08 eV, ε₁ is negative for one polarisation and positive for another. But to count as hyperbolic it has to be larger in size than ε₂ in both, and no such range is 0.05 eV wide. Within that stretch it comes nearest at 7.03 eV, where ε is −0.04 + 2.5i along a, 0.03 + 2.5i along b and 0.02 + 2.7i along c."]}, "run_times": {"this_property": ["r²SCAN single point with independent-particle optics (8 atoms, 420 k-points, 210-point k-mesh for the optics, 119 bands, k·p interpolation between the k-points): 1.8 min on 4 vCPUs (AMD EPYC)."]}}